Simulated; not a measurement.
{"formula": "Y6WBi2", "space_group": "P-62m", "property": "magnetic moments under pressure", "method": {"name": "r²SCAN+rVV10, from cells of slightly less and more volume with the shape and atoms relaxed, at 0 K", "program": "dft", "known_error": "In our tests of r²SCAN on three strongly magnetic metals, the net moment's fall with pressure was within 12% of the measured one in two of them, but three times too small in YFe₂, and in 29 crystals whose d ln m/d ln V was 1 or more, another meta-GGA found no magnetic order in half, and typically differed by a factor of two in the rest."}, "notes": ["The values leave out spin–orbit coupling.", "The remaining notes are on the crystal's structure and ground state.", "The magnetic orders were compared without spin–orbit coupling, which is strong on W, and can change which is lowest."], "caution": "The crystal's structure or ground state is in some doubt; see the notes after the results.", "values": {"log_moment_slope_with_log_volume": 6.9, "hydrostatic_bulk_modulus_GPa": 60.7}, "structure": {"cell": {"a": 8.228, "c": 4.406}, "sites": [["Y", "3f", 0.3943, 0, 0], ["Y", "3g", 0.7633, 0, 0.5], ["W", "1a", 0, 0, 0], ["Bi", "2d", "1/3", "2/3", 0.5]], "relaxed_in": "r²SCAN+rVV10", "starting_structure": "a calculated one from the Alexandria database"}, "ground_state": {"method": "r²SCAN+rVV10", "program": "dft", "energy_above_hull_meV_per_atom": 73, "magnetic_order": "ferrimagnetic"}, "notes_on_the_results": {"notes": ["With 2% less and more volume (steps of 0.02 in ln V), and the shape and atoms relaxed, in the same magnetic order, the pressure changes by +1.26 and −1.17 GPa, which is a bulk modulus of 60.7 GPa. Each 1% of volume changes a by 0.28% and c by 0.43%.", "The integral of the spin density's size, which is 0.22 μB per atom, changes by −14.94% when squeezed and by +12.67% when stretched, so d ln m/d ln V is 6.90. The net moment changes by −0.062 and +0.040 μB per formula unit.", "The remaining notes are on the crystal's structure and ground state.", "DFT often gives a metal weak moments that the real one lacks, so this one's may not be real."]}, "run_times": {"this_property": ["r²SCAN+rVV10 relaxation in a fixed cell, 7 runs (9 atoms, 396 k-points, spin-polarised): from 25 s (1 step) to 91 s (4 steps) on 16 vCPUs, summing to 5.0 min."]}}